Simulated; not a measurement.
{"formula": "Ti4InAl", "space_group": "C2/m", "property": "Bader charges", "method": {"name": "r²SCAN, with Bader's analysis of the density", "program": "our DFT code", "known_error": "In our tests on over 100 crystals, our DFT code's and VASP's mean charges of an element differed by 0.01 e in the median, and by about 0.3 e at most, in perchlorates, where our DFT code's match a calculation with all the electrons."}, "notes": ["A Bader charge is not an oxidation state: in a salt it's usually smaller, and in an alloy it also counts how the atoms share the space.", "Our own script averages the atoms' charges, and gives any maximum of the density on a bond between two like atoms of a non-metal or metalloid to those atoms.", "Electrons between the atoms, as in an electride, count as an atom's unless the density has a maximum there."], "caution": "The crystal's structure or ground state is in some doubt; see the notes after the results.", "values": {"mean_charges_e": {"Ti": 0.53, "In": -1.15, "Al": -0.96}, "mean_basin_volumes_Å3": {"Ti": 14.9, "In": 24.8, "Al": 21.0}}, "structure": {"cell": {"a": 9.777, "b": 3.035, "c": 7.727, "beta": 113.13}, "sites": [["Ti", "4i", 0.3326, 0, 0.1759], ["Ti", "4i", 0.3329, 0, 0.6582], ["In", "2a", 0, 0, 0], ["Al", "2c", 0, 0, 0.5]], "relaxed_in": "r²SCAN", "starting_structure": "a calculated one from the Alexandria database"}, "ground_state": {"method": "r²SCAN", "program": "our DFT code", "energy_above_hull_meV_per_atom": 39, "magnetic_order": "antiferromagnetic"}, "notes_on_the_results": {"notes": ["The remaining notes are on the crystal's structure and ground state.", "Only some starts reach its moments, and DFT often gives such a metal moments that the real one lacks, so this one's may not be real.", "In its magnetic order, a distortion strains the crystal by up to 0.8% and shifts atoms by up to 0.02 Å, which is averaged out in the structure that is given."]}, "run_times": {"this_property": ["Our DFT code, r²SCAN single point with Bader charges (12 atoms, 480 k-points, spin-polarised): 2.9 min on 16 vCPUs (AMD EPYC)."]}}